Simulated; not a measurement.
{"formula": "Ag2CdSiTe3Se", "space_group": "Cm", "property": "refractive index and optical absorption", "method": {"name": "r²SCAN+rVV10 by independent particles, moved to HSE06's gap, without excitons, local fields, phonons or spin–orbit coupling", "program": "dft", "known_error": "In our tests on 54 crystals with direct gaps over 1.2 eV, it missed the refractive index measured below the gap by 3% on average, while Abbe numbers were about a quarter too high, and absorption near the edge was often only half the measured."}, "notes": ["If p, d or f levels of Te form a band edge, spin–orbit coupling mixes them, which can shrink the spread between polarisations.", "The onsets share the error of HSE06's gap. In our tests on 80 compounds of Cu or Ag, HSE06 missed the measured gap by 0.35 eV on average, and was usually too narrow.", "The remaining notes are on the crystal's structure and ground state.", "r²SCAN+rVV10 puts Cu's and Ag's filled d levels too high, so such a compound's gap is typically 0.6 to 1.1 eV too narrow, and can close.", "With spin–orbit coupling a gap in r²SCAN+rVV10 is usually too narrow, so it needn't be nearer the real one than the gap without."], "caution": "Some of these results are doubtful; see the notes after them.", "structure": {"cell": {"a": 8.649, "b": 8.768, "c": 7.509, "beta": 124.24}, "sites": [["Ag", "4b", 0, 0.2339, 0], ["Cd", "2a", 0.508, 0, 0.4807], ["Si", "2a", 0.0165, 0, 0.4788], ["Te", "2a", 0.6615, 0, 0.2288], ["Te", "4b", 0.1205, 0.2275, 0.7269], ["Se", "2a", 0.1258, 0, 0.262]], "relaxed_in": "r²SCAN+rVV10", "starting_structure": "a calculated one from the Open Quantum Materials Database"}, "values": {"refractive_index_at_long_wavelengths": 2.89, "electronic_permittivity": 8.34, "refractive_index_at_589_nm": 3.28, "refractive_index_at_589_nm_by_polarisation": {"at 5° from a": 3.14, "along b": 3.3, "nearly perpendicular to the ab plane": 3.41}, "birefringence_at_long_wavelengths": 0.105, "birefringence_at_589_nm": 0.274, "abbe_number": null, "onset_of_direct_absorption_at_1_per_μm_eV": 1.27, "onset_above_band_gap_eV": 0.13, "onset_of_direct_absorption_at_10_per_μm_eV": 2.22, "direct_absorption_at_589_nm_per_μm": 9.1, "efficiency_of_an_ideal_solar_cell_0.5_μm_thick_by_direct_absorption_percent": 29.0}, "ground_state": {"method": "r²SCAN+rVV10", "program": "dft", "energy_above_hull_meV_per_atom": 41, "magnetic_order": "none"}, "notes_on_the_results": {"notes": ["Every transition is moved up by 0.46 eV, which makes the least direct gap 1.14 eV, as in HSE06. That is also its band gap.", "The transition across r²SCAN+rVV10's least direct gap, at Γ, is allowed: its Kane energy 2|p|²/m is 1.81 eV, as a mean over polarisations. Another strong transition lies only 0.12 eV higher, and isn't counted.", "Some polarisation reaches 1 per μm at 1.17 eV, and at 1.52 eV all of them do, a spread of 0.35 eV. The first polarisation lies at 21° from a and the last at 6° from c, 82° apart.", "Up to 8 eV, the mean ε₂, smoothed, has peaks of 12 at 4.7 eV and 9.0 at 5.8 eV.", "Light of 589 nm lies above the direct gap, so the index there is the real part of a complex one, which we haven't tested and which can change fast with the wavelength. The mean index rises by 0.0962 from 656 to 486 nm, for an Abbe number of 23.7, which doesn't count, since the crystal absorbs at or near those wavelengths.", "Sunlight (AM1.5G) offers 42.8 mA/cm² above the band gap of 1.14 eV, of which a film 500 nm thick on a mirror, with no reflection at its front, absorbs 37.2. With only the radiative loss of a perfect absorber with that gap, a film's efficiency would be 29.0%.", "Spin–orbit coupling, which is left out, narrows the least direct gap by 0.15 eV, and may move the onsets by as much."]}, "run_times": {"this_property": ["HSE06 single point with band energies (8 atoms, 75 k-points, bands at 4 k-points): 42 s on 16 vCPUs (AMD EPYC).", "HSE06 single point (8 atoms, 75 k-points): 79 s on 16 vCPUs (AMD EPYC).", "r²SCAN+rVV10 single point with independent-particle optics, 2 runs (8 atoms, 128 k-points): 42 s (1 k-point for the optics, 14 empty bands) and 10 min (42 empty bands) on 4 vCPUs (AMD EPYC).", "Together these used 76 vCPU-minutes."]}}